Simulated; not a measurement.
{"formula": "Zn2Ga", "space_group": "Fd-3m", "property": "optical response and colour of a metal", "method": {"name": "r²SCAN", "program": "dft", "known_error": "In our tests on 21 metals, its reflectance near 633 nm missed the measured one by 4 percentage points in the median, but by 19 to 28 in copper, TiN and AuAl₂, and in an earlier test by 38 in VN."}, "notes": ["The spectrum is that of independent particles, without local fields or spin–orbit coupling. The free electrons' damping isn't calculated, but taken as 0.1 eV. The transitions between bands are smeared by 0.1 eV, and their lifetimes, which would smooth peaks and dips, are left out.", "A reflectance is a flat surface's at normal incidence, and the colour is that of its mirror reflection in daylight. They and ε are means over polarisations. The film is free-standing and has that mean ε, and the sunlight is AM1.5G. The sphere is far smaller than the wavelength, and a value for a range is a mean over photon energy.", "The lowest plasmon is taken as the first energy at which ε₁ rises through zero with an ε₂ under 2, or under 5 if that zero is sharp. The strongest peak of energy loss can lie far higher. Over 8 eV ε₁ often grazes zero, so the plasmon can be many eV wide, and another zero could have counted. Its energy hasn't been tested against measurement."], "caution": "The crystal's structure or ground state is in some doubt; see the notes after the results.", "structure": {"origin_choice": 2, "cell": {"a": 7.27}, "sites": [["Zn", "16c", 0, 0, 0], ["Ga", "8b", 0.375, 0.375, 0.375]], "relaxed_in": "r²SCAN", "starting_structure": "a calculated one from the Alexandria database"}, "values": {"unscreened_plasma_energy_of_free_electrons_eV": 10.31, "lowest_plasmon_eV": 12.81, "interband_onset_eV": null, "reflectance_percent": {"450 nm": 89, "550 nm": 90, "633 nm": 90, "650 nm": 90}, "permittivity_at_633_nm": {"ε1": -46, "ε2": 19}, "interband_ε2": {"0.5 eV": 54, "0.75 eV": 117, "1 eV": 124, "1.25 eV": 60, "1.5 eV": 28, "2 eV": 17, "3 eV": 5.9, "5 eV": 1.3}, "plasmonic_quality_−ε1/ε2_at_633_nm": 2.4, "colour_CIELAB": {"L*": 96, "a*": 0, "b*": 1, "C*": 1}, "sunlight_absorbed_by_an_opaque_piece_percent": 9, "daylight_through_a_10_nm_film_percent": 11, "absorption_of_a_small_sphere_in_water_um2_per_um3": {"400 to 700 nm": 3.3, "700 to 1350 nm": 0.66}, "mean_interband_ε2_from_800_to_2500_nm": 82}, "ground_state": {"method": "r²SCAN", "program": "dft", "energy_above_hull_meV_per_atom": 139, "magnetic_order": "none"}, "notes_on_the_results": {"notes": ["With the transitions between bands, the lowest plasmon lies at 12.81 eV, where the mean ε₁ rises through zero and ε₂, with the free electrons' part, is 0.46.", "Up to 8 eV, the mean ε₂ of the transitions between bands has a local peak of 122 at 0.9 eV. It is already over 1 at 0.3 eV, the lowest energy that is looked at, so no onset is given. A clear window, in which it stays under 1 just above the plasmon, is looked for only where the plasmon lies under 5 eV.", "The absorption of a small sphere of it in water has no strong, clear peak between 0.5 and 5 eV, but rises to 45 μm² per μm³ by 5 eV. The sphere's plasmon needs ε₁ near −3.5 and a small ε₂.", "The remaining notes are on the crystal's structure and ground state.", "Another structure of this formula, one from Alexandria in space group P-3m1, lies 73 meV per atom below the crystal."]}, "run_times": {"this_property": ["r²SCAN single point with independent-particle optics (6 atoms, 9×9×9 k-mesh, 70 bands, k·p interpolation between the k-points): 32 s on 4 vCPUs (Intel Xeon)."]}}